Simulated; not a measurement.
{"formula": "CoPtSn4", "space_group": "R-3m", "property": "plasma frequency and Fermi velocity", "method": {"name": "r²SCAN", "program": "The DFT code and BoltzTraP2 26.3.1", "known_error": "In our tests on 28 metals, its plasma frequencies missed the measured ones by 13% in the median and were mostly too high, most of all in the magnets Fe and FeSn, at 1.7 and 2.6 times the measured."}, "notes": ["BoltzTraP2 interpolated the bands from 1248 irreducible k-points. The sums over the Fermi surface are at 300 K, without spin–orbit coupling. The plasma frequency is Drude's, unscreened. All electrons are taken to have one mean free path λ, which isn't calculated. Correlations that make electrons heavier are left out.", "The remaining notes are on the crystal's structure and ground state.", "r²SCAN puts the magnetic metals Cr, Fe and Co too low in energy beside many of their compounds, so one that has been made can seem unstable, most of all where that element is among its competing phases. r²SCAN puts grey tin, the reference for Sn, about 0.1 eV per atom too far below white tin, the metal (against the real difference in Mehl et al., arXiv:2010.07168). So a metal's formation energy can be about 0.1 eV too high for each Sn atom, as our fit to measured intermetallics also finds, with a wide scatter. That changes its energy above the hull only where elemental Sn is a competing phase."], "structure": {"cell": {"a": 4.447, "c": 21.95}, "sites": [["Co", "3a", 0, 0, 0], ["Pt", "3b", 0, 0, 0.5], ["Sn", "6c", 0, 0, 0.1197], ["Sn", "6c", 0, 0, 0.3706]], "relaxed_in": "r²SCAN", "starting_structure": "a guess, made by putting other elements into another crystal's structure, and relaxing or resizing it with learned potentials"}, "values": {"plasma_frequency_eV": 4.91, "rms_fermi_velocity_1e5_m_per_s": 8.74, "resistivity_times_mean_free_path_1e-16_ohm_m2": 18.5, "lowest_plasma_frequency_eV": 4.71, "highest_plasma_frequency_eV": 5.0, "resistivity_times_mean_free_path_along_best_axis_1e-16_ohm_m2": 17.9, "resistivity_times_mean_free_path_along_worst_axis_1e-16_ohm_m2": 19.8}, "ground_state": {"method": "r²SCAN", "program": "dft", "energy_above_hull_meV_per_atom": 14, "magnetic_order": "none"}, "notes_on_the_results": {"notes": ["The plasma frequency is 5.00 eV in the ab plane and 4.71 along c, with a root mean square of 4.91. On their own k-mesh, these sums have 0.25 states per eV and atom at the Fermi level.", "The resistivity times λ is 17.9 × 10⁻¹⁶ Ω m² in the ab plane and 19.8 along c, with a harmonic mean of 18.5."]}, "run_times": {"this_property": ["r²SCAN single point with band energies, 2 runs (6 atoms, 392 k-points): 14 s (bands at 88 k-points) and 18 s (bands at 169 k-points) on 4 vCPUs (AMD EPYC).", "r²SCAN single point with band energies, 5 runs (6 atoms, 392 k-points): from 10 s (bands at 512 k-points) to 16 s (bands at 1,248 k-points) on 16 vCPUs (AMD EPYC), summing to 65 s.", "BoltzTraP2, band interpolation and Boltzmann transport, 4 runs (6 atoms, 5 bands): from 13 s (169 irreducible k-points) to 27 s (1,248 irreducible k-points) on 4 vCPUs (AMD EPYC), summing to 75 s.", "Together these used 24 vCPU-minutes."]}}